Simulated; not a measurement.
{"material": "amorphous SiO₂/largely crystalline HfO₂ with an oxide layer of 75% Eu and 25% Rb", "family": "dipole layers between amorphous silica and largely crystalline hafnia", "design": {"dopant": "Rb", "codopant": "Eu", "share": 75}, "added_cations_1e14_per_cm2": {"Eu": 5.44, "Rb": 1.81}, "method": "Learned potentials made this structure. NEP89 quenched the two films, and PET-MAD relaxed them, and then, with every mass set to 25 u, melted the middle of the stack at 5000 K, held it at 3200 K for 4.5 ps, cooled it to 1400 K in 9 ps and then to 100 K, and relaxed it. r²SCAN in VASP at 420 eV (PAW, Γ point, dipole correction) then relaxed it for up to 12 steps, towards 0.12 eV/Å. Atoms tagged 0 stayed where the potentials put them, and those tagged 2 moved as one body. A threshold shift is the vacuum step of a blank, which is the same stack with a layer of HfO₂, less this stack's. The learned potential is poor for open 4f shells, so it melted Y in place of Eu, and only the DFT relaxation tells the two apart. There Eu is trivalent, with its 4f electrons held in the core, so their levels are left out of the gap. Our DFT code has no PAW file of Eu, Gd or Yb with 4f in the core, so VASP calculated these cells. The undoped ones are our DFT code's.", "check_against_measurements": {"summary": "This method missed its check against measured shifts twice. At first, against the stack with no layer, only three of La, Al, Y, Mg and Sc had the right sign, where four were asked. The blank was brought in after that, and Ti, Ta, Sr and three lanthanides were tried, the last with Y standing in for them in the melt. Differences between layers were then 0.32 V off (root mean square), where 0.25 was allowed and predicting no change gives 0.44. Against the blank, ten of the 11 shifts were too negative, and two of the three measured as positive weren't reproduced. The most negative shift was about twice the largest reported for it, and for the four new elements with negative measured shifts, differences were no better than predicting none. So the check supports a large change's direction, and not its size. Most measured doses are unknown, and two values are inferred from abstracts. The other elements, and the gap, thickness and energy, are unchecked.", "properties": {"threshold shift": {"bar": "missed, with differences between layers 0.32 V off, where 0.25 was allowed and predicting no change gives 0.44, and two of three measured positive shifts not reproduced", "least_change_taken_as_resolved": "0.75 V"}}}, "limits": "There is no silicon channel, gate metal or fixed charge, and the layer was put at the interface by hand. The potentials have no explicit long-range electrostatics. PET-MAD's energies favour large dipoles more than r²SCAN's do, so it probably exaggerates differences between layers. The slab's free faces can set its gap. The melt's height is fixed by an assumed volume for each oxide, which the added thickness mostly repeats.", "zero_of_the_shifts": "The blank only adds HfO₂ to HfO₂, which should shift nothing, yet its vacuum step lies 0.26 ± 0.05 V from that of the stack with no layer, for an unknown cause. So the zero of these shifts is unsure by about that much, and those from the blank were mostly more negative than the measured ones.", "cells": 127, "threshold_shift_V": {"mean": -0.809, "standard_error": 0.083}, "added_thickness_angstrom": {"mean": 2.789, "standard_error": 0.024}, "slab_gap_r2SCAN_plus_HSE06_opening_eV": {"mean": 4.818, "standard_error": 0.061}, "energy_per_cation_from_crystalline_oxide_eV": {"mean": -0.622, "standard_error": 0.033}, "single_cells_shifts_V": [-1.23, -2.23, -0.72, -0.93, -2.13, -0.21, -0.73, -1.62, -0.68, -0.65, -2.75, -0.34, -1.12, -1.32, 0.34, -0.3, -1.14, -1.09, -0.81, -2.59, -0.68, -1.18, -0.3, -0.4, -1.16, -0.45, -1.54, -3.19, -0.91, -1.34, -0.82, -1.18, -1.25, -0.24, -1.36, -0.92, -1.4, -0.79, -0.82, -0.67, -0.78, -0.79, -1.1, 0.36, -1.62, 0.45, 0.97, -0.35, 1.59, -0.05, -0.17, -0.77, -0.81, -1.07, -0.4, 0.97, -0.77, -1.45, -0.05, -1.45, -0.97, -1.46, -0.73, 0.3, -1.43, -0.64, -2.42, 0.59, -0.49, -1.25, 0.16, -0.91, 0.67, -0.19, -0.54, -0.73, 0.75, -0.62, -0.09, -1.56, -1.93, 1.86, -1.56, -2.14, -1.03, 0.96, 0.63, 0.46, -1.64, -2.15, -0.67, -0.63, -0.57, 0.56, 0.15, -0.32, -0.22, -1.58, -1.66, -0.77, -1.93, -0.71, -0.54, -0.63, -1.27, -0.71, -0.3, 0.21, -2.3, -2.2, -0.05, -1.72, -1.57, -0.97, -2.67, -0.45, -1.39, -3.51, -1.46, -2.54, 0.82, 0.41, -0.25, -0.73, -1.26, -0.58, -0.43], "report": "Means over 127 cells, each ± its standard error. Learned potentials melted, quenched and relaxed them, and r²SCAN relaxed their middles further.\nLeft out: 1 because an atom of the melt reached an outer face.\nThreshold shift from the blank: −0.81 ± 0.08 V. Single cells scatter by 0.93 V, with quartiles of −1.38, −0.77 and −0.30 V.\nThat is a dipole of −0.30 ± 0.03 D for each added cation, counted positive where the hafnia's side is positive.\nFrom the stack with no layer, the shift would be −0.55 ± 0.09 V. The check against measurements didn't settle which zero is better.\nFormal ionic charges on the same atoms, with no electronic screening, would give −0.60 ± 0.33 V from the blank.\nNo measured shift was compared for Eu.\nNo measured shift was compared for Rb.\nEu: effective coordination number 5.2, with Eu–O bonds of 2.30 Å. Of its oxygens, 42% also bind Si and 61% Hf. Its depths have a standard deviation of 2.0 Å.\nRb: effective coordination number 6.3, with Rb–O bonds of 2.98 Å. Of its oxygens, 69% also bind Si and 37% Hf. Its depths have a standard deviation of 2.2 Å.\nAgainst the stack with no layer, Si–O–Si bridges change by −1.5 ± 0.2 a cell, and oxygens on just one Si by +3.0 ± 0.4. Against the blank, whose HfO₂ itself opens about two bridges, they change by +0.6 ± 0.2 and −1.1 ± 0.4.\nThickness added to the stack with no layer: +2.79 ± 0.02 Å. The melt was held 2.82 Å taller, by an assumed 38.8 Å³ for each added cation with its oxygen, so this thickness mostly repeats an input.\nGap of the whole slab: 4.82 ± 0.06 eV, against 5.09 in the blank. It is r²SCAN's mean of 3.78 eV, plus the 1.03 eV that HSE06 adds in 4 of the cells.\nIn r²SCAN the highest filled state lies 90% on O, 6% on Eu, with 22% in the two unmelted outer layers. In r²SCAN the lowest empty state lies 47% on Hf, 28% on O, 13% on Eu, 11% on Si, with 57% in the two unmelted outer layers. A state's shares are of its weight inside VASP's PAW spheres, and another division would give other shares.\nEnergy to take in a cation from Eu₂O₃ (space group 206, relaxed in r²SCAN in VASP) and Rb₂O (space group 225, relaxed in r²SCAN in VASP): −0.62 ± 0.03 eV. It includes what the fast quench leaves in the glass.\nThe learned potential is poor for open 4f shells, so it melted Y in place of Eu, and only the DFT relaxation tells the two apart. The undoped ones are our DFT code's.\nr²SCAN's root mean square force on the melted atoms was 0.43 eV/Å before it relaxed them. The largest force left in a cell has a median of 0.15 eV/Å, and is at most 1.83.", "run_times": ["melt and quench of 2 cells with the learned potential PET-MAD, 64 runs (162 atoms): 2,958 to 5,435 s each on 4 vCPUs (AMD EPYC, Intel Xeon).", "r²SCAN relaxation in VASP, 127 runs (162 atoms): 1,085 to 6,194 s each on 16 vCPUs (AMD EPYC, Intel Xeon).", "HSE06 single point in VASP, 4 runs (162 atoms): 1,265 to 1,934 s each on 16 vCPUs (AMD EPYC, Intel Xeon)."]}